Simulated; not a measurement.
{"formula": "BaAgAsTe3", "space_group": "P2_1/m", "property": "Bader charges", "method": {"name": "r²SCAN+rVV10, with Bader's analysis of the density", "program": "our DFT code", "known_error": "In our tests on over 100 crystals, our DFT code's and VASP's mean charges of an element differed by 0.01 e in the median, and by about 0.3 e at most, in perchlorates, where our DFT code's match a calculation with all the electrons."}, "notes": ["Sites are numbered by element in the order of the structure's list, and are given only where an element's atoms differ by 0.05 e or more.", "A Bader charge is not an oxidation state: in a salt it's usually smaller, and in an alloy it also counts how the atoms share the space.", "Our own script averages the atoms' charges, and gives any maximum of the density on a bond between two like atoms of a non-metal or metalloid to those atoms.", "The values leave out spin–orbit coupling.", "The remaining notes are on the crystal's structure and ground state.", "r²SCAN+rVV10 puts Cu's and Ag's filled d levels too high, so such a compound's gap is typically 0.6 to 1.1 eV too narrow, and can close."], "structure": {"cell": {"a": 8.475, "b": 4.437, "c": 10.181, "beta": 106.82}, "sites": [["Ag", "2e", 0.0761, 0.25, 0.0918], ["Ba", "2e", 0.225, 0.25, 0.7827], ["As", "2e", 0.6803, 0.25, 0.6315], ["Te", "2e", 0.1023, 0.25, 0.3832], ["Te", "2e", 0.5459, 0.25, 0.3562], ["Te", "2e", 0.7265, 0.25, 0.95]], "relaxed_in": "r²SCAN+rVV10", "starting_structure": "a calculated one from the Alexandria database"}, "values": {"mean_charges_e": {"Ag": 0.07, "Ba": 1.38, "As": 0.3, "Te": -0.58}, "charges_of_unlike_sites_e": {"Te1": -0.58, "Te2": -0.43, "Te3": -0.74}, "mean_basin_volumes_Å3": {"Ag": 21.2, "Ba": 28.3, "As": 20.4, "Te": 37.8}}, "ground_state": {"method": "r²SCAN+rVV10", "program": "our DFT code", "energy_above_hull_meV_per_atom": 66, "magnetic_order": "none"}, "run_times": {"this_property": ["Our DFT code, r²SCAN+rVV10 single point with Bader charges (12 atoms, 120 k-points): 20 s on 16 vCPUs (AMD EPYC)."]}}